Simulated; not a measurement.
{"formula": "YZnAl", "space_group": "C2/m", "property": "Bader charges", "method": {"name": "r²SCAN, with Bader's analysis of the density", "program": "our DFT code", "known_error": "In our tests on over 100 crystals, our DFT code's and VASP's mean charges of an element differed by 0.01 e in the median, and by about 0.3 e at most, in perchlorates, where our DFT code's match a calculation with all the electrons."}, "notes": ["A Bader charge is not an oxidation state: in a salt it's usually smaller, and in an alloy it also counts how the atoms share the space.", "Our own script averages the atoms' charges, and gives any maximum of the density on a bond between two like atoms of a non-metal or metalloid to those atoms.", "Electrons between the atoms, as in an electride, count as an atom's unless the density has a maximum there."], "caution": "The crystal's structure or ground state is in some doubt; see the notes after the results.", "structure": {"cell": {"a": 10.465, "b": 4.433, "c": 7.186, "beta": 132.65}, "sites": [["Y", "4i", 0.0324, 0, 0.2852], ["Zn", "4i", 0.337, 0, 0.2935], ["Al", "4i", 0.3335, 0, 0.8778]], "relaxed_in": "r²SCAN", "starting_structure": "a calculated one from the Alexandria database"}, "values": {"mean_charges_e": {"Y": 1.54, "Zn": -1.23, "Al": -0.31}, "mean_basin_volumes_Å3": {"Y": 16.9, "Zn": 23.5, "Al": 20.9}}, "ground_state": {"method": "r²SCAN", "program": "our DFT code", "energy_above_hull_meV_per_atom": 2, "magnetic_order": "ferromagnetic"}, "notes_on_the_results": {"notes": ["The remaining notes are on the crystal's structure and ground state.", "DFT often gives a metal weak moments that the real one lacks, so this one's may not be real."]}, "run_times": {"this_property": ["Our DFT code, r²SCAN single point with Bader charges (6 atoms, 768 k-points, spin-polarised): 31 s on 16 vCPUs (Intel Xeon)."]}}